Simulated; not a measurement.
{"formula": "Sc3Ni4P4", "space_group": "Immm", "property": "Bader charges", "method": {"name": "r²SCAN, with Bader's analysis of the density", "program": "our DFT code", "known_error": "In our tests on over 100 crystals, our DFT code's and VASP's mean charges of an element differed by 0.01 e in the median, and by about 0.3 e at most, in perchlorates, where our DFT code's match a calculation with all the electrons."}, "notes": ["Sites are numbered by element in the order of the structure's list, and are given only where an element's atoms differ by 0.05 e or more.", "A Bader charge is not an oxidation state: in a salt it's usually smaller, and in an alloy it also counts how the atoms share the space.", "Our own script averages the atoms' charges, and gives any maximum of the density on a bond between two like atoms of a non-metal or metalloid to those atoms.", "Electrons between the atoms, as in an electride, count as an atom's unless the density has a maximum there."], "structure": {"cell": {"a": 3.758, "b": 6.318, "c": 12.347}, "sites": [["Sc", "2a", 0, 0, 0], ["Sc", "4j", 0.5, 0, 0.3746], ["Ni", "8l", 0, 0.3023, 0.3262], ["P", "4h", 0, 0.1983, 0.5], ["P", "4i", 0, 0, 0.2174]], "relaxed_in": "r²SCAN", "starting_structure": "a calculated one from the Alexandria database"}, "values": {"mean_charges_e": {"Sc": 1.59, "Ni": -0.1, "P": -1.09}, "charges_of_unlike_sites_e": {"P1": -1.25, "P2": -0.94}, "mean_basin_volumes_Å3": {"Sc": 10.0, "Ni": 11.6, "P": 17.6}}, "ground_state": {"method": "r²SCAN", "program": "our DFT code", "energy_above_hull_meV_per_atom": 8, "magnetic_order": "none"}, "run_times": {"this_property": ["Our DFT code, r²SCAN single point with Bader charges (11 atoms, 648 k-points): 40 s on 4 vCPUs (AMD EPYC)."]}}